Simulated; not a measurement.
{"material": "amorphous SiO₂/largely crystalline HfO₂ with an oxide layer of 50% Ti and 50% U", "family": "dipole layers between amorphous silica and largely crystalline hafnia", "design": {"dopant": "U", "codopant": "Ti", "share": 50}, "added_cations_1e14_per_cm2": {"Ti": 3.63, "U": 3.63}, "method": "Learned potentials made this structure. NEP89 quenched the two films, and PET-MAD relaxed them, and then, with every mass set to 25 u, melted the middle of the stack at 5000 K, held it at 3200 K for 4.5 ps, cooled it to 1400 K in 9 ps and then to 100 K, and relaxed it. r²SCAN at 500 eV (PAW, Γ point, dipole correction) then relaxed it for up to 12 steps, towards 0.12 eV/Å. Atoms tagged 0 stayed where the potentials put them, and those tagged 2 moved as one body. The undoped stacks' and crystalline oxides' values were calculated beforehand in the DFT code, with the same PAW files. A threshold shift is the vacuum step of a blank, which is the same stack with a layer of HfO₂, less this stack's.", "check_against_measurements": "This method missed its check: for six elements, differences between mean shifts were 0.32 V off, where 0.25 was allowed and predicting no change gives 0.44. That supports a large change's direction, and not its size. The other quantities are unchecked. Measured with Ti alone, in other stacks: about +0.25 V for 1 nm of its oxide (Maeng et al., Applied Physics Letters 96, 082905, 2010). No measured shift was compared for U.", "limits": "There is no silicon channel, gate metal or fixed charge, and the layer was put at the interface by hand. The potentials have no explicit long-range electrostatics. PET-MAD's energies favour large dipoles more than r²SCAN's do, so it probably exaggerates differences between layers. The slab's free faces can set its gap. The melt's height is fixed by an assumed volume for each oxide, which the added thickness mostly repeats.", "note": "This is one small glass. Its step scatters from glass to glass by 0.6 to 1.2 V, depending on the layer, so only the mean of many is a prediction. A state's shares are as the DFT code divides it among the atoms, and another division would give other shares.", "zero_of_the_shifts": "The blank only adds HfO₂ to HfO₂, which should shift nothing, yet its vacuum step lies 0.26 ± 0.05 V from that of the stack with no layer, for an unknown cause. So the zero of these shifts is unsure by about that much, and those from the blank were mostly more negative than the measured ones. This layer's mean shift is negative from the blank and positive from the stack with no layer, so the calculation doesn't show which way it moves a threshold.", "threshold_shift_of_all_cells_V": {"mean": -0.193, "standard_error": 0.068, "cells": 116, "mean_from_the_stack_with_no_layer": 0.072}, "r2SCAN": {"vacuum_step_hafnia_less_silica_eV": -0.611, "slab_gap_eV": 1.06, "highest_filled_state_shares": {"O": 0.95, "Si": 0.0, "Hf": 0.05, "U": 0.0, "Ti": 0.0}, "lowest_empty_state_shares": {"O": 0.08, "Si": 0.0, "Hf": 0.0, "U": 0.92, "Ti": 0.0}, "threshold_shift_V": -0.914, "largest_force_left_eV_per_angstrom": 0.066, "dopants": {"Ti": {"effective_coordination_number": 3.95, "oxygen_bond_angstrom": 1.829, "share_of_its_oxygens_on_Si": 0.19, "share_of_its_oxygens_on_Hf": 0.69}, "U": {"effective_coordination_number": 3.87, "oxygen_bond_angstrom": 1.963, "share_of_its_oxygens_on_Si": 0.19, "share_of_its_oxygens_on_Hf": 0.31}}, "Si_O_Si_bridges": 44, "oxygens_on_one_Si": 8, "O_O_bonds": 0}, "structure_from_the_learned_potentials": {"cell_angstrom": [10.5, 10.5, 30.0], "elements": "O Si Si O O O Si O O O O Si O Si Si O Si Si O O O Si Si O O O O O O O O O Si O O O Si Si O O O Si O O O O Si O Si O Si O O O O Si O O Si Si O O Si Si O O Si O Si O O O Hf O O Hf O O Hf O O O Hf Hf Hf O O Hf O O Hf O O Hf O O O Hf O O O O O O Hf Hf O O O O O O O O O O O Hf Hf O O O O O O Hf Hf O O Hf O O Hf Hf Hf O O O O Hf O Hf Hf Hf O O U O O U Ti O O O O O O O U O U Ti O O O O O Ti O Ti O O", "tags": "1101111001111010111110111011011110010100000000110000011001111100100100001221221122211221221112221111111221112112122212211121221222112222211112211111111111111111111111111111", "positions_angstrom": [[1.637, 2.486, 9.578], [1.65, 7.935, 9.55], [0.545, 3.571, 8.973], [0.182, 2.571, 12.373], [0.129, 4.597, 10.137], [6.867, 4.647, 12.883], [7.212, 3.269, 13.692], [4.433, 6.752, 5.386], [5.133, 9.379, 5.882], [7.957, 9.188, 10.297], [4.835, 5.479, 9.606], [10.046, 6.001, 10.673], [9.654, 0.339, 13.419], [8.955, 9.348, 7.023], [5.22, 8.966, 13.537], [5.259, 4.156, 5.442], [9.344, 9.319, 13.882], [7.507, 8.46, 11.683], [8.813, 8.402, 12.648], [2.216, 2.014, 14.303], [0.275, 8.595, 14.234], [8.358, 6.497, 8.276], [3.517, 9.851, 11.251], [4.456, 6.224, 17.859], [4.412, 2.034, 9.815], [4.256, 7.725, 7.824], [8.868, 6.579, 9.744], [2.905, 3.39, 11.701], [6.817, 6.023, 8.2], [8.028, 3.614, 15.051], [6.456, 9.357, 12.549], [6.904, 6.953, 11.511], [5.486, 0.797, 9.534], [9.848, 2.943, 7.999], [9.446, 10.3, 8.237], [1.062, 5.416, 13.332], [4.066, 5.213, 5.82], [2.928, 2.216, 10.595], [5.896, 3.523, 7.853], [5.955, 1.586, 5.927], [10.474, 4.151, 5.71], [6.244, 3.152, 6.307], [1.408, 8.662, 8.06], [2.59, 8.597, 5.819], [10.284, 9.016, 6.097], [8.441, 7.936, 7.597], [7.468, 5.406, 11.585], [9.423, 0.864, 10.798], [6.064, 0.06, 6.541], [7.864, 3.404, 6.12], [1.165, 8.214, 6.527], [2.559, 4.74, 5.373], [1.379, 4.453, 7.876], [7.119, 1.038, 9.656], [2.79, 0.794, 11.412], [1.242, 4.994, 6.324], [0.971, 6.608, 6.356], [2.492, 6.576, 9.349], [9.457, 1.543, 12.301], [8.505, 0.115, 9.682], [4.924, 10.092, 10.471], [7.083, 4.485, 10.254], [9.262, 3.897, 6.784], [3.867, 6.323, 8.613], [2.468, 8.998, 10.397], [5.434, 0.229, 8.04], [4.122, 8.143, 6.226], [0.518, 7.309, 10.578], [6.134, 4.733, 8.914], [9.126, 5.378, 7.426], [7.634, 10.082, 6.384], [3.843, 5.244, 7.419], [2.271, 10.242, 20.433], [5.576, 7.664, 22.811], [5.575, 10.388, 22.617], [0.062, 2.518, 19.023], [9.076, 7.664, 22.809], [7.328, 5.178, 24.572], [7.291, 7.17, 15.558], [7.447, 6.351, 20.933], [9.078, 10.387, 22.618], [0.325, 2.737, 24.622], [9.076, 3.885, 24.199], [0.368, 7.583, 19.115], [5.61, 9.952, 20.553], [3.825, 5.179, 24.572], [9.074, 2.414, 22.809], [3.632, 2.366, 18.305], [3.825, 7.987, 24.624], [7.325, 2.736, 24.627], [9.24, 10.253, 20.477], [8.971, 1.121, 18.85], [0.299, 6.35, 20.951], [9.077, 9.134, 24.201], [0.326, 7.986, 24.624], [0.326, 10.429, 24.574], [3.689, 3.795, 16.908], [1.916, 4.958, 20.524], [0.07, 3.058, 15.053], [1.256, 2.063, 17.411], [4.154, 1.206, 16.582], [3.741, 8.938, 20.795], [9.096, 6.136, 15.409], [0.325, 5.179, 24.572], [2.076, 3.884, 24.199], [7.538, 7.692, 19.388], [3.599, 6.138, 20.928], [9.13, 6.379, 18.94], [7.326, 10.427, 24.574], [3.531, 4.909, 14.41], [3.929, 0.929, 20.959], [9.077, 5.138, 22.615], [4.896, 10.106, 14.662], [2.076, 10.387, 22.617], [5.576, 5.138, 22.616], [5.576, 2.413, 22.812], [5.617, 8.047, 19.608], [5.576, 3.885, 24.199], [7.325, 6.549, 23.098], [4.592, 8.866, 17.495], [0.12, 3.88, 20.467], [2.871, 0.485, 18.621], [2.076, 2.413, 22.809], [7.215, 1.127, 20.994], [3.826, 2.737, 24.625], [3.825, 1.298, 23.1], [8.966, 5.094, 20.508], [7.326, 7.986, 24.626], [2.075, 5.138, 22.616], [2.076, 9.134, 24.2], [7.28, 8.125, 17.276], [1.752, 10.298, 15.751], [0.325, 6.548, 23.098], [5.577, 9.135, 24.201], [0.324, 1.298, 23.099], [2.075, 7.665, 22.808], [3.826, 10.428, 24.575], [2.307, 3.258, 19.513], [0.416, 9.073, 20.567], [8.131, 10.127, 17.212], [0.312, 7.789, 17.015], [7.325, 1.299, 23.1], [3.825, 6.549, 23.098], [3.707, 7.381, 19.411], [3.875, 8.998, 12.599], [5.658, 7.662, 14.392], [0.742, 6.925, 15.287], [9.592, 3.689, 17.601], [6.615, 0.069, 18.756], [4.128, 5.582, 16.085], [5.486, 1.21, 15.351], [2.785, 7.536, 15.755], [7.552, 9.09, 20.857], [8.069, 3.476, 19.791], [6.972, 0.928, 16.224], [9.091, 5.554, 11.918], [1.035, 5.227, 16.064], [9.123, 9.011, 18.806], [1.715, 3.624, 13.496], [2.182, 8.667, 18.757], [3.148, 9.61, 16.763], [9.471, 4.257, 15.942], [5.826, 2.541, 14.14], [9.758, 0.53, 16.353], [1.89, 6.18, 18.946], [5.474, 2.575, 18.984], [8.328, 9.091, 15.142], [7.12, 1.97, 19.378], [0.394, 1.129, 20.698], [0.658, 1.448, 15.848], [8.06, 2.285, 12.694], [6.236, 5.595, 15.993]]}, "structure_after_r2SCAN": {"cell_angstrom": [10.5, 10.5, 30.0], "elements": "O Si Si O O O Si O O O O Si O Si Si O Si Si O O O Si Si O O O O O O O O O Si O O O Si Si O O O Si O O O O Si O Si O Si O O O O Si O O Si Si O O Si Si O O Si O Si O O O Hf O O Hf O O Hf O O O Hf Hf Hf O O Hf O O Hf O O Hf O O O Hf O O O O O O Hf Hf O O O O O O O O O O O Hf Hf O O O O O O Hf Hf O O Hf O O Hf Hf Hf O O O O Hf O Hf Hf Hf O O U O O U Ti O O O O O O O U O U Ti O O O O O Ti O Ti O O", "tags": "1101111001111010111110111011011110010100000000110000011001111100100100001221221122211221221112221111111221112112122212211121221222112222211112211111111111111111111111111111", "positions_angstrom": [[1.646, 2.478, 9.543], [1.671, 7.948, 9.541], [0.545, 3.571, 8.973], [0.378, 2.592, 12.224], [0.148, 4.616, 10.126], [6.914, 4.716, 12.844], [7.333, 3.309, 13.557], [4.433, 6.752, 5.386], [5.133, 9.379, 5.882], [7.95, 9.253, 10.224], [4.84, 5.482, 9.606], [10.088, 6.026, 10.668], [9.752, 0.391, 13.239], [8.955, 9.348, 7.023], [5.27, 8.934, 13.458], [5.259, 4.156, 5.442], [9.492, 9.364, 13.684], [7.548, 8.494, 11.595], [8.9, 8.43, 12.492], [2.399, 2.123, 14.165], [0.441, 8.658, 13.99], [8.358, 6.497, 8.276], [3.56, 9.867, 11.21], [4.719, 6.37, 17.545], [4.428, 2.049, 9.754], [4.256, 7.725, 7.824], [8.908, 6.595, 9.73], [2.99, 3.425, 11.594], [6.817, 6.023, 8.2], [8.13, 3.605, 14.937], [6.52, 9.364, 12.509], [6.935, 6.991, 11.434], [5.517, 0.831, 9.512], [9.848, 2.943, 7.999], [9.446, 10.3, 8.237], [1.185, 5.503, 13.088], [4.066, 5.213, 5.82], [2.952, 2.21, 10.525], [5.896, 3.523, 7.853], [5.955, 1.586, 5.927], [10.474, 4.151, 5.71], [6.244, 3.152, 6.307], [1.408, 8.662, 8.06], [2.59, 8.597, 5.819], [10.284, 9.016, 6.097], [8.441, 7.936, 7.597], [7.503, 5.447, 11.529], [9.492, 0.937, 10.673], [6.064, 0.06, 6.541], [7.864, 3.404, 6.12], [1.165, 8.214, 6.527], [2.559, 4.74, 5.373], [1.379, 4.453, 7.876], [7.143, 1.105, 9.612], [2.83, 0.808, 11.378], [1.242, 4.994, 6.324], [0.971, 6.608, 6.356], [2.492, 6.574, 9.346], [9.603, 1.622, 12.156], [8.521, 0.173, 9.627], [4.983, 10.135, 10.473], [7.111, 4.491, 10.232], [9.262, 3.897, 6.784], [3.867, 6.323, 8.613], [2.526, 9.016, 10.344], [5.434, 0.229, 8.04], [4.122, 8.143, 6.226], [0.549, 7.342, 10.585], [6.134, 4.733, 8.914], [9.126, 5.378, 7.426], [7.634, 10.082, 6.384], [3.843, 5.244, 7.419], [2.512, 10.32, 20.17], [5.861, 7.723, 22.535], [5.86, 10.446, 22.341], [0.3, 2.58, 18.814], [9.36, 7.722, 22.533], [7.612, 5.237, 24.296], [7.496, 7.196, 15.354], [7.713, 6.383, 20.664], [9.363, 10.446, 22.342], [0.61, 2.796, 24.346], [9.36, 3.944, 23.923], [0.609, 7.637, 18.865], [5.864, 10.007, 20.3], [4.11, 5.237, 24.296], [9.358, 2.472, 22.533], [3.926, 2.448, 18.095], [4.11, 8.045, 24.348], [7.61, 2.795, 24.351], [9.486, 10.307, 20.216], [9.218, 1.172, 18.585], [0.574, 6.423, 20.667], [9.362, 9.193, 23.925], [0.611, 8.045, 24.348], [0.611, 10.488, 24.298], [3.903, 3.938, 16.724], [2.2, 5.036, 20.253], [0.218, 3.148, 14.822], [1.434, 2.148, 17.16], [4.36, 1.308, 16.374], [3.975, 9.006, 20.505], [9.32, 6.192, 15.188], [0.609, 5.238, 24.296], [2.361, 3.943, 23.923], [7.785, 7.732, 19.161], [3.893, 6.196, 20.632], [9.396, 6.43, 18.674], [7.61, 10.486, 24.298], [3.744, 4.933, 14.19], [4.221, 0.994, 20.635], [9.362, 5.197, 22.339], [4.959, 10.079, 14.576], [2.361, 10.446, 22.341], [5.861, 5.197, 22.34], [5.861, 2.472, 22.536], [5.873, 8.101, 19.366], [5.861, 3.944, 23.923], [7.61, 6.608, 22.822], [4.799, 9.028, 17.297], [0.412, 3.96, 20.216], [3.032, 0.603, 18.357], [2.361, 2.471, 22.533], [7.49, 1.172, 20.72], [4.111, 2.796, 24.349], [4.11, 1.357, 22.824], [9.252, 5.153, 20.251], [7.611, 8.045, 24.35], [2.36, 5.197, 22.34], [2.361, 9.193, 23.924], [7.491, 8.136, 17.056], [1.924, 10.37, 15.557], [0.61, 6.607, 22.822], [5.861, 9.193, 23.925], [0.609, 1.357, 22.823], [2.36, 7.723, 22.532], [4.11, 10.487, 24.299], [2.58, 3.335, 19.257], [0.675, 9.138, 20.294], [8.338, 10.155, 16.982], [0.523, 7.815, 16.731], [7.61, 1.357, 22.824], [4.11, 6.608, 22.822], [3.962, 7.463, 19.147], [3.924, 8.97, 12.53], [5.731, 7.623, 14.298], [0.953, 6.981, 15.011], [9.826, 3.793, 17.378], [6.872, 0.123, 18.498], [4.36, 5.676, 15.822], [5.665, 1.214, 15.136], [2.977, 7.604, 15.503], [7.819, 9.14, 20.6], [8.415, 3.489, 19.558], [7.167, 0.929, 15.955], [9.117, 5.586, 11.902], [1.335, 5.284, 15.744], [9.371, 9.062, 18.544], [1.856, 3.718, 13.362], [2.411, 8.749, 18.452], [3.326, 9.711, 16.566], [9.599, 4.313, 15.733], [5.958, 2.516, 13.894], [9.932, 0.592, 16.106], [2.162, 6.26, 18.668], [5.786, 2.681, 18.688], [8.504, 9.125, 14.954], [7.408, 2.029, 19.122], [0.654, 1.196, 20.43], [0.835, 1.521, 15.629], [8.241, 2.423, 12.532], [6.469, 5.609, 15.797]]}, "run_times": ["melt and quench of 2 cells with the learned potential PET-MAD, 64 runs (172 atoms): 2,239 to 7,518 s each on 4 vCPUs (AMD EPYC, Intel Xeon).", "r²SCAN relaxation, 127 runs (172 atoms): 419 to 7,161 s each on 16 vCPUs (AMD EPYC, Intel Xeon).", "HSE06 single point, 3 runs (172 atoms): 728 to 854 s each on 16 vCPUs (AMD EPYC)."]}